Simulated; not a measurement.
{"material": "CaBi₂ on diamond(001)", "family": "contacts to diamond", "design": {"semiconductor": "diamond", "face": "(001)", "contact": "CaBi2", "termination": null}, "name": "CaBi₂ on diamond(001)", "semiconductor": "diamond", "semiconductor_face": "(001)", "contact": "CaBi2", "contact_structure": "relaxed from COD 7226121", "contact_space_group": "Cmcm", "spin": "none, so any magnetic order is left out", "terminating_element": null, "segregated_element": null, "method": "Periodic cells of alternating semiconductor and contact, each with two interfaces and its own orientation of the contact, which takes the strain. The learned potential PET-MAD chose each cell's endings and arrangement. Our DFT code then relaxed all but the semiconductor's middle in r²SCAN (PAW, 480 eV). A barrier joins r²SCAN's Fermi level to the bulk's HSE06 band edges through the electrostatic potential in that middle, with spin–orbit coupling in the valence edge. It and the interface energy are means of the cell's two interfaces. The interface energy is against the bulk semiconductor and the strained contact, whose strain energy is the learned potential's, at the chemical potentials given, which are in the middle of any range that is left free, and against the pure element for any added atoms. That with no reservoir has each cell at the potentials that favour it least, of those that the two crystals allow. A relaxation has settled once its forces are under 0.12 eV/Å and the next step promises under 0.03 eV, or once they are under 0.35 eV/Å and two steps have gained under 0.03 eV.", "check_against_measurements": {"summary": "This method failed its comparison with measurements on such contacts. Against published hole barriers of 38 contacts on bare or terminated diamond, it was 0.62 eV off (root mean square), and 0.31 eV too high on average. The difference between two contacts or terminations was 0.66 eV off, which ties with the 0.67 eV of predicting none. Compounds and interface energies are unchecked. That comparison came before terminated faces were made to keep their order, and a rerun of most of those cases was no better. The calculated gap is 5.30 eV, against a measured 5.47 (as quoted by Baumann and Nemanich, Journal of Applied Physics 83, 2072, 1998). So these values are this method's, and aren't known to be a real contact's.", "properties": {}}, "notes": ["with one cell, the barrier is that of the arrangement found, and another search could give a different one", "every interface is clean and at 0 K; the search lets the outer 3 to 4 Å of each crystal mix, which for a reactive metal can take up most or all of the contact, as that may be only 11 Å thick", "the search is short and can miss the lowest arrangement, and the barriers have no image lowering or band bending", "the k-mesh is shifted to leave out the zone's centre, so states at a band's very edge aren't sampled; a negative barrier means that the Fermi level lies in the band, and its size is rough", "VASP supplied the band edges' small steps from the k-mesh to the true extrema, and the spin–orbit shift"], "electron_barrier_eV": 4.25, "hole_barrier_eV": 1.05, "hse06_band_gap_eV": 5.3, "interface_energy_J_per_m2": 4.02, "interface_energy_with_no_reservoir_J_per_m2": 4.82, "values_are": "means over the cells", "cells_without_a_result": 0, "barrier_standard_error_eV": 0.15, "barrier_standard_error_is": "from the difference between a cell's two interfaces", "chemical_potentials_against_the_elements_eV": {"C": 0.0, "Ca": -0.93, "Bi": -0.46}, "cells": [{"contact_face": "(021)", "contact_strains_percent": [5.5, 3.0], "area_angstrom2": 50.7, "formula": "C156Bi13Ca12", "electron_barrier_eV": 4.25, "hole_barrier_eV": 1.05, "interface_energy_J_per_m2": 4.02, "rough_electron_barriers_at_the_semiconductors_upper_and_lower_faces_from_the_field_in_its_middle_eV": [4.4, 4.1], "k_mesh": [6, 4, 1], "largest_force_eV_per_angstrom": 0.325, "relaxation_settled": true, "thickest_mixed_layer_angstrom": 0.0, "contact_atoms": 25, "contact_atoms_over_3.6_angstrom_from_the_semiconductors": 16, "structure_from_the_learned_potential": {"lattice_angstrom": [[-5.035, 0.0, 0.0], [-2.518, -10.071, 0.0], [-0.453, -4.713, 34.359]], "species": ["Bi", "Bi", "Ca", "Bi", "Ca", "Ca", "Ca", "C", "C", "C", "C", "C", "C", "C", "C", "C", "C", "C", "C", "C", "C", "C", "C", "C", "C", "C", "C", "C", "C", "C", "C", "C", "C", "C", "C", "C", "C", "C", "C", "C", "C", "C", "C", "C", "C", "C", "C", "C", "C", "C", "C", "C", "C", "C", "C", "C", "C", "C", "C", "C", "C", "C", "C", "C", "C", "C", "C", "C", "C", "C", "C", "C", "C", "C", "C", "C", "C", "C", "C", "C", "C", "C", "C", "C", "C", "C", "C", "C", "C", "C", "C", "C", "C", "C", "C", "C", "C", "C", "C", "C", "C", "C", "C", "C", "C", "C", "C", "C", "C", "C", "C", "C", "C", "C", "C", "C", "C", "C", "C", "C", "C", "C", "C", "C", "C", "C", "C", "C", "C", "C", "C", "C", "C", "C", "C", "C", "C", "C", "C", "C", "C", "C", "C", "C", "C", "C", "C", "C", "C", "C", "C", "C", "C", "C", "C", "C", "C", "C", "C", "C", "C", "C", "C", "Ca", "Ca", "Ca", "Ca", "Bi", "Bi", "Bi", "Bi", "Ca", "Ca", "Bi", "Bi", "Bi", "Bi", "Ca", "Ca", "Bi", "Bi"], "cartesian_positions_angstrom": [[-1.675, -1.536, -14.228], [-4.559, -7.692, -14.16], [-3.928, -4.223, -13.659], [-6.339, -5.812, -12.306], [-6.296, -9.97, -11.763], [-1.307, -2.598, -11.012], [-3.792, -7.402, -10.964], [-5.033, -0.792, -9.735], [-2.522, -0.818, -9.725], [-5.033, -9.277, -9.729], [-2.524, -9.25, -9.722], [-1.247, -1.132, -8.903], [-6.284, -8.926, -8.908], [-3.787, -1.138, -8.903], [-3.789, -8.936, -8.898], [-5.733, -6.319, -8.744], [-4.303, -6.312, -8.782], [-4.324, -3.742, -8.767], [-5.754, -3.756, -8.784], [-6.248, -7.596, -8.077], [-3.824, -2.47, -8.075], [-6.198, -5.038, -8.074], [-3.865, -5.027, -8.074], [-1.2, -2.47, -8.066], [-3.833, -7.597, -8.062], [-3.779, 0.003, -7.887], [-1.261, 0.001, -7.884], [-2.514, -5.037, -7.254], [-2.523, -7.536, -7.207], [-2.513, -2.53, -7.206], [-5.037, -7.638, -7.084], [-5.033, -2.426, -7.082], [-2.515, -10.056, -7.042], [-2.522, -0.016, -7.042], [-5.032, -5.035, -7.035], [-2.516, -6.294, -6.307], [-2.512, -3.777, -6.302], [-2.522, -8.789, -6.223], [-5.029, -6.318, -6.214], [-2.524, -1.282, -6.227], [-5.035, -3.749, -6.211], [-5.036, -8.832, -6.18], [-5.03, -1.237, -6.177], [-6.306, -6.303, -5.362], [-3.76, -6.3, -5.358], [-3.765, -3.773, -5.353], [-1.266, -3.765, -5.357], [-3.771, -8.803, -5.32], [-6.301, -8.805, -5.322], [-3.766, -1.268, -5.317], [-1.268, -1.264, -5.324], [-1.262, -5.033, -4.467], [-3.769, -5.037, -4.461], [-6.301, -7.552, -4.447], [-3.769, -7.551, -4.45], [-3.768, -2.52, -4.445], [-1.266, -2.518, -4.446], [-1.262, 0.003, -4.438], [-3.778, -0.002, -4.439], [-5.036, -10.071, -3.561], [-5.036, -7.553, -3.561], [-5.036, -5.036, -3.561], [-2.518, -10.071, -3.561], [-2.518, -7.553, -3.561], [-2.518, -5.036, -3.561], [-2.518, -2.518, -3.561], [-5.036, -2.518, -3.561], [-5.036, -8.812, -2.67], [-5.036, -6.294, -2.67], [-5.036, -3.777, -2.67], [-2.518, -8.812, -2.67], [-2.518, -6.294, -2.67], [-2.518, -3.777, -2.67], [-2.518, -1.259, -2.67], [-5.036, -1.259, -2.67], [-1.259, -1.259, -1.78], [-3.777, -8.812, -1.78], [-3.777, -6.294, -1.78], [-3.777, -1.259, -1.78], [-6.294, -8.812, -1.78], [-6.294, -6.294, -1.78], [-1.259, -3.777, -1.78], [-3.777, -3.777, -1.78], [-3.777, -10.071, -0.89], [-3.777, -7.553, -0.89], [-3.777, -5.036, -0.89], [-3.777, 0.0, -0.89], [-6.294, -7.553, -0.89], [-6.294, -5.036, -0.89], [-1.259, -2.518, -0.89], [-3.777, -2.518, -0.89], [-5.036, -2.518, 0.0], [-2.518, -10.071, 0.0], [-2.518, -7.553, 0.0], [-2.518, -2.518, 0.0], [-5.036, -10.071, 0.0], [-5.036, -7.553, 0.0], [-5.036, -5.036, 0.0], [-2.518, -5.036, 0.0], [-5.036, -1.259, 0.89], [-2.518, -8.812, 0.89], [-2.518, -6.294, 0.89], [-2.518, -1.259, 0.89], [-5.036, -8.812, 0.89], [-5.036, -6.294, 0.89], [-5.036, -3.777, 0.89], [-2.518, -3.777, 0.89], [-3.777, -3.777, 1.78], [-3.777, -1.259, 1.78], [-6.294, -8.812, 1.78], [-1.259, -3.777, 1.78], [-1.259, -1.259, 1.78], [-3.777, -8.812, 1.78], [-3.777, -6.294, 1.78], [-6.294, -6.294, 1.78], [-3.777, -2.518, 2.67], [-6.294, -10.071, 2.67], [-6.294, -7.553, 2.67], [-1.259, -2.518, 2.67], [-3.777, -10.071, 2.67], [-3.777, -7.553, 2.67], [-3.777, -5.036, 2.67], [-1.259, -5.036, 2.67], [-2.518, -5.036, 3.561], [-2.518, -2.518, 3.561], [-5.036, -10.071, 3.561], [-5.036, -5.036, 3.561], [-5.036, -2.518, 3.561], [-2.518, -10.071, 3.561], [-2.518, -7.553, 3.561], [-5.036, -7.553, 3.561], [-2.517, -1.258, 4.398], [-5.04, -1.256, 4.4], [-5.036, -6.295, 4.405], [-2.518, -6.294, 4.407], [-5.037, -8.812, 4.504], [-2.518, -8.815, 4.503], [-2.518, -3.777, 4.512], [-5.039, -3.781, 4.511], [-3.779, -1.254, 5.233], [-1.262, -1.249, 5.239], [-3.776, -6.303, 5.248], [-6.294, -6.298, 5.248], [-6.296, -8.815, 5.426], [-3.779, -3.772, 5.433], [-3.777, -8.812, 5.441], [-1.262, -3.776, 5.452], [-3.775, -0.102, 6.248], [-1.262, -0.091, 6.253], [-3.776, -2.396, 6.24], [-6.294, -7.46, 6.25], [-1.259, -2.406, 6.248], [-3.776, -7.462, 6.259], [-3.777, -5.144, 6.259], [-6.294, -5.144, 6.29], [-5.041, -0.458, 7.059], [-2.516, -5.546, 7.052], [-2.518, -0.442, 7.065], [-5.04, -2.038, 7.048], [-2.517, -2.044, 7.048], [-2.514, -7.116, 7.069], [-5.032, -5.534, 7.058], [-5.036, -7.111, 7.071], [-3.74, -3.613, 8.432], [-6.306, -8.914, 8.529], [-1.322, -1.316, 9.064], [-3.755, -6.686, 9.178], [-1.151, -4.628, 10.04], [-2.941, -9.134, 11.432], [-4.316, -2.054, 11.428], [-2.304, -6.104, 12.45], [-1.869, -2.819, 13.458], [-5.327, -8.602, 13.543], [-4.706, -5.227, 14.339], [-4.5, -1.337, 15.212], [-2.636, -8.339, 15.74], [-2.392, -4.499, 16.408], [-2.011, -0.757, 17.248], [-4.845, -6.498, 17.639], [-4.645, -3.042, 18.108], [-6.999, -9.038, 18.698]]}, "structure_relaxed_in_r2scan": {"lattice_angstrom": [[-5.035, 0.0, 0.0], [-2.518, -10.071, 0.0], [-0.258, -4.778, 34.239]], "species": ["Bi", "Bi", "Ca", "Bi", "Ca", "Ca", "Ca", "C", "C", "C", "C", "C", "C", "C", "C", "C", "C", "C", "C", "C", "C", "C", "C", "C", "C", "C", "C", "C", "C", "C", "C", "C", "C", "C", "C", "C", "C", "C", "C", "C", "C", "C", "C", "C", "C", "C", "C", "C", "C", "C", "C", "C", "C", "C", "C", "C", "C", "C", "C", "C", "C", "C", "C", "C", "C", "C", "C", "C", "C", "C", "C", "C", "C", "C", "C", "C", "C", "C", "C", "C", "C", "C", "C", "C", "C", "C", "C", "C", "C", "C", "C", "C", "C", "C", "C", "C", "C", "C", "C", "C", "C", "C", "C", "C", "C", "C", "C", "C", "C", "C", "C", "C", "C", "C", "C", "C", "C", "C", "C", "C", "C", "C", "C", "C", "C", "C", "C", "C", "C", "C", "C", "C", "C", "C", "C", "C", "C", "C", "C", "C", "C", "C", "C", "C", "C", "C", "C", "C", "C", "C", "C", "C", "C", "C", "C", "C", "C", "C", "C", "C", "C", "C", "C", "Ca", "Ca", "Ca", "Ca", "Bi", "Bi", "Bi", "Bi", "Ca", "Ca", "Bi", "Bi", "Bi", "Bi", "Ca", "Ca", "Bi", "Bi"], "cartesian_positions_angstrom": [[-1.619, -1.569, -14.174], [-4.732, -7.591, -14.105], [-3.97, -4.112, -13.577], [-6.368, -5.723, -12.178], [-6.281, -9.991, -11.727], [-1.26, -2.541, -11.004], [-3.815, -7.442, -10.946], [-5.032, -0.806, -9.732], [-2.522, -0.831, -9.715], [-5.035, -9.276, -9.727], [-2.521, -9.242, -9.726], [-1.25, -1.143, -8.894], [-6.288, -8.92, -8.91], [-3.786, -1.15, -8.902], [-3.784, -8.933, -8.896], [-5.723, -6.322, -8.74], [-4.305, -6.307, -8.778], [-4.332, -3.744, -8.735], [-5.744, -3.758, -8.774], [-6.251, -7.604, -8.088], [-3.814, -2.462, -8.084], [-6.199, -5.041, -8.075], [-3.864, -5.03, -8.067], [-1.204, -2.463, -8.066], [-3.831, -7.606, -8.067], [-3.781, 0.003, -7.899], [-1.257, -0.0, -7.893], [-2.514, -5.032, -7.258], [-2.522, -7.537, -7.216], [-2.514, -2.527, -7.21], [-5.035, -7.638, -7.086], [-5.031, -2.439, -7.084], [-2.516, -10.06, -7.048], [-2.521, -0.016, -7.053], [-5.033, -5.035, -7.027], [-2.517, -6.292, -6.308], [-2.515, -3.775, -6.304], [-2.519, -8.789, -6.228], [-5.036, -6.319, -6.211], [-2.519, -1.279, -6.222], [-5.039, -3.753, -6.204], [-5.038, -8.833, -6.18], [-5.034, -1.246, -6.177], [-6.308, -6.299, -5.357], [-3.765, -6.301, -5.359], [-3.763, -3.772, -5.355], [-1.273, -3.77, -5.351], [-3.771, -8.8, -5.321], [-6.302, -8.806, -5.322], [-3.77, -1.268, -5.316], [-1.266, -1.268, -5.318], [-1.266, -5.035, -4.461], [-3.768, -5.038, -4.463], [-6.303, -7.551, -4.449], [-3.767, -7.548, -4.447], [-3.768, -2.524, -4.446], [-1.268, -2.521, -4.444], [-1.26, 0.002, -4.44], [-3.777, 0.001, -4.438], [-5.036, -10.071, -3.561], [-5.036, -7.553, -3.561], [-5.036, -5.036, -3.561], [-2.518, -10.071, -3.561], [-2.518, -7.553, -3.561], [-2.518, -5.036, -3.561], [-2.518, -2.518, -3.561], [-5.036, -2.518, -3.561], [-5.036, -8.812, -2.67], [-5.036, -6.294, -2.67], [-5.036, -3.777, -2.67], [-2.518, -8.812, -2.67], [-2.518, -6.294, -2.67], [-2.518, -3.777, -2.67], [-2.518, -1.259, -2.67], [-5.036, -1.259, -2.67], [-1.259, -1.259, -1.78], [-3.777, -8.812, -1.78], [-3.777, -6.294, -1.78], [-3.777, -1.259, -1.78], [-6.294, -8.812, -1.78], [-6.294, -6.294, -1.78], [-1.259, -3.777, -1.78], [-3.777, -3.777, -1.78], [-3.777, -10.071, -0.89], [-3.777, -7.553, -0.89], [-3.777, -5.036, -0.89], [-3.777, 0.0, -0.89], [-6.294, -7.553, -0.89], [-6.294, -5.036, -0.89], [-1.259, -2.518, -0.89], [-3.777, -2.518, -0.89], [-5.036, -2.518, 0.0], [-2.518, -10.071, 0.0], [-2.518, -7.553, 0.0], [-2.518, -2.518, 0.0], [-5.036, -10.071, 0.0], [-5.036, -7.553, 0.0], [-5.036, -5.036, 0.0], [-2.518, -5.036, 0.0], [-5.036, -1.259, 0.89], [-2.518, -8.812, 0.89], [-2.518, -6.294, 0.89], [-2.518, -1.259, 0.89], [-5.036, -8.812, 0.89], [-5.036, -6.294, 0.89], [-5.036, -3.777, 0.89], [-2.518, -3.777, 0.89], [-3.777, -3.777, 1.78], [-3.777, -1.259, 1.78], [-6.294, -8.812, 1.78], [-1.259, -3.777, 1.78], [-1.259, -1.259, 1.78], [-3.777, -8.812, 1.78], [-3.777, -6.294, 1.78], [-6.294, -6.294, 1.78], [-3.777, -2.518, 2.67], [-6.294, -10.071, 2.67], [-6.294, -7.553, 2.67], [-1.259, -2.518, 2.67], [-3.777, -10.071, 2.67], [-3.777, -7.553, 2.67], [-3.777, -5.036, 2.67], [-1.259, -5.036, 2.67], [-2.518, -5.036, 3.561], [-2.518, -2.518, 3.561], [-5.036, -10.071, 3.561], [-5.036, -5.036, 3.561], [-5.036, -2.518, 3.561], [-2.518, -10.071, 3.561], [-2.518, -7.553, 3.561], [-5.036, -7.553, 3.561], [-2.519, -1.258, 4.396], [-5.04, -1.258, 4.402], [-5.036, -6.292, 4.415], [-2.52, -6.292, 4.409], [-5.033, -8.814, 4.51], [-2.522, -8.813, 4.51], [-2.516, -3.778, 4.518], [-5.049, -3.779, 4.519], [-3.776, -1.256, 5.23], [-1.266, -1.259, 5.234], [-3.774, -6.318, 5.256], [-6.3, -6.303, 5.256], [-6.295, -8.817, 5.433], [-3.782, -3.78, 5.441], [-3.778, -8.812, 5.449], [-1.265, -3.783, 5.468], [-3.774, -0.101, 6.238], [-1.266, -0.091, 6.245], [-3.773, -2.409, 6.239], [-6.302, -7.467, 6.251], [-1.266, -2.424, 6.255], [-3.775, -7.473, 6.266], [-3.778, -5.144, 6.268], [-6.302, -5.137, 6.302], [-5.044, -0.49, 7.017], [-2.517, -5.532, 7.074], [-2.518, -0.46, 7.046], [-5.043, -2.018, 7.003], [-2.516, -2.034, 7.034], [-2.515, -7.138, 7.082], [-5.044, -5.541, 7.038], [-5.042, -7.109, 7.068], [-3.707, -3.638, 8.381], [-6.32, -8.902, 8.458], [-1.354, -1.31, 9.078], [-3.741, -6.695, 9.147], [-1.116, -4.518, 10.046], [-2.974, -9.199, 11.377], [-4.191, -1.994, 11.347], [-2.322, -6.234, 12.291], [-1.758, -2.805, 13.356], [-5.227, -8.549, 13.595], [-4.566, -5.19, 14.169], [-4.42, -1.223, 15.088], [-2.597, -8.287, 15.731], [-2.413, -4.457, 16.305], [-1.923, -0.762, 17.139], [-4.876, -6.496, 17.479], [-4.546, -2.97, 18.017], [-6.856, -9.132, 18.669]]}}], "notes_on_the_results": {"notes": ["the search could add or remove atoms at the chemical potentials given, as if from a reservoir, and the interface energy includes what that gained; had the two crystals been their only source, with pure elements left over, the same cells would give 4.82 J/m², or less if those elements reacted in turn"]}, "run_times": ["structure search with the learned potential PET-MAD (181 atoms): 1,006 s on 16 vCPUs (AMD EPYC).", "r²SCAN relaxation in our DFT code (181 atoms): 403 s on 16 vCPUs (AMD EPYC).", "r²SCAN single point in our DFT code (181 atoms): 313 s on 16 vCPUs (AMD EPYC)."]}